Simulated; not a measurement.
{"formula": "TiMn2Pt8", "space_group": "C2/m", "property": "magnetic ground state among collinear orders", "method": {"name": "r²SCAN", "program": "dft", "known_error": "On metals of V to Ni other than oxides and halides in our tests, it told rightly whether a magnet has a net moment or is an antiferromagnet in 82 of 96, made strong magnets' net moments 14% too large on average, and gave moments to 13 of 22 that have no magnetic order. Its competing phases and elements may have used any of our builds. Put on one zero, their energies agreed within 0.13 meV per atom in nine of ten, but about one magnetic run in fifty ended in another state."}, "notes": ["The moments are spins alone, and a site's is that within a sphere whose radius is about 0.4 of its atom's shortest bond.", "A label such as Pt1 counts that element's sites, in the structure's order.", "The values with spin–orbit coupling rest on a further run, with no atom moved and the spins started along c. All the others leave it out.", "Plain r²SCAN's moments in the antiferromagnetic metals that we tested were about right where the measured ones are large, but 1 to 2 μB too high where those are about 2 μB or less. Plain r²SCAN also gives moments, small or large, to many metals that have no magnetic order."], "caution": "Some of these results are doubtful; see the notes after them.", "structure": {"cell": {"a": 14.03, "b": 3.949, "c": 6.234, "beta": 106.46}, "sites": [["Ti", "2a", 0, 0, 0], ["Mn", "4i", 0.2753, 0, 0.3598], ["Pt", "4i", 0.094, 0, 0.4467], ["Pt", "4i", 0.1811, 0, 0.9187], ["Pt", "4i", 0.3641, 0, 0.8164], ["Pt", "4i", 0.453, 0, 0.2748]], "relaxed_in": "r²SCAN", "starting_structure": "a calculated one from the Alexandria database"}, "values": {"magnetic_order": "antiferromagnetic", "kind_of_order_is_decided_in_this_method": true, "net_moment_μB_per_formula_unit": 0.0, "site_moments_μB": {"Mn": [4.0, -4.0], "Pt1": [0.08, -0.08], "Pt4": [0.07, -0.07]}, "with_spin_orbit": {"sizes_of_spin_moments_μB": {"Mn": 3.98}}, "without_it_on_the_same_k_points": {"sizes_of_spin_moments_μB": {"Mn": 4.0}}, "list_of_orders": [{"order": "the ground state's order (spins opposed in all of the Mn–Mn pairs at 2.91 Å, none at 4.71 Å and none at 6.05 Å)", "energy_meV_per_magnetic_atom": -51}, {"order": "spins opposed in all of the Mn–Mn pairs at 2.91 Å, none at 4.71 Å and all at 6.05 Å", "energy_meV_per_magnetic_atom": -37}, {"order": "spins opposed in all of the Mn–Mn pairs at 2.91 Å, all at 4.71 Å and none at 6.05 Å", "energy_meV_per_magnetic_atom": -37}, {"order": "spins opposed in all of the Mn–Mn pairs at 2.91 Å, all at 4.71 Å and all at 6.05 Å", "energy_meV_per_magnetic_atom": -36}, {"order": "parallel spins", "energy_meV_per_magnetic_atom": 0}]}, "ground_state": {"method": "r²SCAN", "program": "dft", "energy_above_hull_meV_per_atom": 90}, "notes_on_the_results": {"notes": ["By their coarse meshes of k-points, the list's energies can be several meV off.", "Spins are opposed in all of the Mn–Mn pairs at 2.86 Å and in none at 3.95 Å.", "This is the lowest state found from 12 collinear starts. The list's distances and energies, per Mn, are from rougher runs with fewer k-points, on the structure relaxed from parallel spins. With the two compared states relaxed and with the full k-points, this state lies 56 meV per Mn below parallel spins. The list leaves out further states, from −28 up."]}}